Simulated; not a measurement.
{"step": "C6H6* → cyclo[CCHCHCHCHCH]* + H*", "abbreviations": {"C6H6": "benzene, C6H6"}, "face": "Ti₅Si₃(0001)", "about": "Part of a network of reactions for the thermal atomic layer deposition of Ti5Si3 on itself. The slab was cut from the crystal at rev-vdW-DF2's lattice (a = 7.444, c = 5.105 Å), and is 7.7 Å thick, with its lowest 53% of atoms held and Si and Ti outermost. In rev-vdW-DF2 it had the lowest surface energy of 13 endings of 3 low-index faces that aren't polar, each in its smallest cell, at chemical potentials midway between those of the film's equilibria with its two neighbouring solids. It's a magnet in rev-vdW-DF2, with up to 0.3 μB on an atom, and the learned potentials that proposed its structures take no spin. In rev-vdW-DF2's tests of this slab with Cl, CO and an adatom, a finer k-mesh than the energies' moved an energy of adsorption by up to 0.005 eV (0.2%), and more held layers by 0.08 eV (3.8%), where the percentages are of those energies' mean size. The moments lie in the slab's held underside, and the calculated crystal has none. They vary by a few μB a cell with the method and the k-mesh, at little cost in energy. r²SCAN+rVV10 would make the clean slab a stronger magnet, and 10 meV an atom lower than without spin, but that state isn't used.", "method": "Plane-wave PAW DFT in our DFT code. rev-vdW-DF2 made the structures and vibrations, from starts that learned potentials proposed, and r²SCAN+rVV10, optB88-vdW and RPBE are single points on those structures. optB88-vdW is close kin to rev-vdW-DF2, so their agreement shows little, and RPBE has no dispersion, so it binds large fragments too weakly. A star marks what is adsorbed. Each fragment is alone in its cell on a clean face, where a film that grows is crowded and rough. Energies are electronic, with no zero-point energy unless they say so. The slab is Ti54Si36, with its lowest 48 atoms held, in a cell of 1.44 nm² by 25 Å, with a dipole correction. Its k-mesh is 2×2 shifted for structures and 3×3 shifted for energies, which are extrapolated from a Gaussian smearing of 0.2 eV. Each energy had a search for lower electronic states. rev-vdW-DF2's also tested for a magnet, and the other methods have spin only where it found one. Wavenumbers are with the slab held still, so by the reduced mass the stretch of a bond to one of its atoms is too low, by up to about half where that atom is much the lighter. Reactants and products are each at their lowest found, and apart, from runs that aren't among those timed here. Free molecules and solids were relaxed in rev-vdW-DF2 too, in cells and meshes of their own, and each method has one cutoff for them and the slab. Atoms count as bonded within 1.22 times the sum of their covalent radii plus 0.1 Å, and hollows of different stacking aren't told apart.", "search": "The learned potential PET-MAD began 18 scans and 40 guesses with the bonds half made, and refined the lowest, which it also tried at 24 other places. Another learned potential climbed from 32 copies of the lowest tops. DFT tried 4 of the lowest paths, and a lower one may exist. Moves between sites and conformers are taken to be faster than the step. One calculator jumped between all these structures, which is the likely cause of any warning on its trajectory's energy.", "known_errors": ["Against 15 barriers of small molecules on Ru, Rh, Ir and NiAl, derived from measurements (three are those of functionals that match molecular beams, one of them RPBE), the mean absolute error was 0.41 eV (46% of the mean size) in rev-vdW-DF2, 0.50 (55%) in r²SCAN+rVV10, 0.35 (39%) in optB88-vdW and 0.16 (18%) in RPBE. On average rev-vdW-DF2 put the 7 from the gas 0.56 eV (77%) too low, the 5 splittings on the surface 0.29 eV (31%) too low and the 3 recombinations 0.28 eV (22%) too high. In rev-vdW-DF2, 29 differences between them of over 0.2 eV (0.87 on average) were 58% off, and 86% had the right sign. So rev-vdW-DF2 missed our pass mark (0.2 eV and 25%, with differences under 50% off and 85% right in sign). RPBE met it. Trends between faces are barely tested. No measured case had a halogen, a precursor or a large ligand, or was on Mo or a silicide.", "A random 162 steps were searched again on PET-MAD alone, about three times as hard and from another seed. In rev-vdW-DF2 its top was over 0.1 eV lower (about 14% of a typical barrier) in 24, and that much higher in 11. Only 10 of the lower ones were converged saddles that lead to the products, and those were at most 0.5 eV lower.", "As a test of the program alone, VASP made r²SCAN+rVV10 single points on the same structures for 1099 steps of smaller fragments without spin. Its barriers differed from our DFT code's by a mean 0.004 eV (0.6% of their mean size), and by at most 0.03."], "outcome": "The top is a saddle that was converged on DFT's forces, with a negative curvature along its mode. DFT relaxations from its two sides gave the structures before and after it. Those could stop at 0.05 eV/Å, so either may be a shelf and no true minimum.", "top_above_the_reactants_eV": {"rev-vdW-DF2": 0.98, "r²SCAN+rVV10": 1.08, "optB88-vdW": 1.1, "RPBE": 1.13, "range": "0.15 eV, 14% of their mean size (0.12 eV without RPBE)"}, "top_above_the_free_molecule_eV": {"rev-vdW-DF2": -0.96, "r²SCAN+rVV10": -0.98, "optB88-vdW": -0.7, "RPBE": 0.76, "range": "1.74 eV, 205% of their mean size (0.28 eV without RPBE)", "signs": "differ, but only by RPBE's"}, "reaction_energy_eV": {"rev-vdW-DF2": -0.83, "r²SCAN+rVV10": -0.83, "optB88-vdW": -0.74, "RPBE": -0.62, "range": "0.21 eV, 28% of their mean size (0.09 eV without RPBE)", "signs": "agree"}, "rates": {"about": "By transition-state theory, at kT/h over the highest in free energy of the top and the two sides, with no tunnelling, diffusion or count of equivalent paths. Where two fragments meet, a constant is per site, and is to be multiplied by both coverages. The adsorbate's atoms vibrate harmonically on a rigid slab, with imaginary modes and those under 50 cm⁻¹ raised to that, which understates the entropy of what is loosely bound.", "°C": [200, 300, 400], "forward": {"rev-vdW-DF2_zero_point_change_to_the_top_eV": -0.18, "rev-vdW-DF2_prefactor_over_the_top_at_300_°C_per_s": "6.3e+12", "log10_rate_constant_per_s": {"rev-vdW-DF2": [4.3, 5.8, 6.9], "r²SCAN+rVV10": [3.2, 4.9, 6.1], "optB88-vdW": [3.0, 4.7, 6.0], "RPBE": [2.6, 4.4, 5.7], "range": [1.7, 1.4, 1.2], "range_without_RPBE": [1.3, 1.1, 0.9]}}, "backward": {"rev-vdW-DF2_zero_point_change_to_the_top_eV": -0.07, "rev-vdW-DF2_prefactor_over_the_top_at_300_°C_per_s": "1.8e+13", "log10_rate_constant_per_s": {"rev-vdW-DF2": [-5.3, -2.0, 0.3], "r²SCAN+rVV10": [-6.4, -2.9, -0.4], "optB88-vdW": [-5.7, -2.3, 0.1], "RPBE": [-4.7, -1.5, 0.7], "range": [1.7, 1.4, 1.1], "range_without_RPBE": [1.1, 0.9, 0.7]}}, "from_the_gas": {"about": "Of an ideal gas that is trapped at every collision, and then either leaves or takes this step, on 15 sites a nm².", "collisions_per_site_and_s_at_10_Pa": [9100.0, 8300.0, 7700.0], "log10_chance_per_collision": {"rev-vdW-DF2": [0.0, 0.0, 0.0], "r²SCAN+rVV10": [0.0, 0.0, 0.0], "optB88-vdW": [0.0, 0.0, 0.0], "RPBE": [-10.3, -9.1, -8.3], "range": [10.3, 9.1, 8.3], "range_without_RPBE": [0.0, 0.0, 0.0]}}}, "in_rev-vdW-DF2": {"apart": {"C6H6*": "C to 1 Ti (×3); C to 2 Ti (×3)", "cyclo[CCHCHCHCHCH]*": "C to 3 Ti; C to 2 Ti (×2); C to 1 Ti (×3)", "H*": "H to 3 Ti"}, "along_the_path": {"before": {"eV_against_the_top_on_the_structures_mesh": -0.71, "parting_C3–H4_Å": 1.1, "bonded": "C to 2 Ti (×2); C to 3 Ti; C to 1 Ti (×3)"}, "top": {"eV_against_the_top_on_the_structures_mesh": 0.0, "parting_C3–H4_Å": 1.58, "bonded": "C to 2 Ti (×2); C to 3 Ti; H to 1 Si and 2 Ti; C to 1 Ti (×3)"}, "after": {"eV_against_the_top_on_the_structures_mesh": -0.12, "parting_C3–H4_Å": 2.07, "bonded": "C to 2 Ti (×2); C to 3 Ti; H to 1 Si; C to 1 Ti (×3)"}}, "at_the_top": {"bonds_to_the_slab_Å": {"C1–Ti(s)": [2.33, 2.42], "C3–Ti(s)": [2.18, 2.28, 2.28], "H4–Si(s)": [1.8], "H4–Ti(s)": [2.05, 2.05], "C5–Ti(s)": [2.33, 2.42], "C7–Ti(s)": [2.39], "C9–Ti(s)": [2.39], "C11–Ti(s)": [2.39]}, "own_bonds_Å": {"C1–C3": 1.43, "C3–C5": 1.43, "C5–C7": 1.43, "C7–C9": 1.41, "C1–C11": 1.43, "C9–C11": 1.41}, "bader_charge_e": -1.46, "bader_charges_e": {"C1": -0.24, "C3": -0.62, "C5": -0.24, "C7": -0.11, "C9": -0.1, "C11": -0.11}, "work_function_eV": {"clean": 4.54, "with_it": 4.14}, "d_band_centre_of_the_bonded_atoms_when_clean_eV": 0.95, "moment_of_the_cell_μB": {"clean": 2.07, "with_it": 2.81}, "largest_move_of_a_slab_atom_Å": 0.51, "wavenumbers_cm-1": "912i 105 141 153 240 271 329 396 429 556 575 588 728 735 777 811 880 890 913 943 981 998 1019 1118 1138 1239 1344 1354 1364 1434 1458 2841 2845 3095 3100 3111", "structure_Å": "C1 0.00 0.00 1.78; H2 -0.98 0.52 1.82; C3 0.10 -1.37 1.38; H4 -1.23 -2.14 1.01; C5 1.24 -2.14 1.79; H6 1.21 -3.25 1.83; C7 2.37 -1.47 2.35; H8 3.27 -2.03 2.59; C9 2.31 -0.09 2.60; H10 3.19 0.42 3.00; C11 1.14 0.65 2.35; H12 1.10 1.71 2.59; Ti(s) -1.29 -0.48 -0.20; Ti(s) 1.75 -0.42 0.30; Ti(s) 0.17 -3.01 -0.20; Si(s) -2.43 -2.83 -0.15"}}, "notes": ["No barrier was sought between the gas and its adsorbed state."], "doubts": ["Some of these results are doubtful; see the notes after them."], "notes_on_the_results": {"doubts": ["C6H6* has no spin in r²SCAN+rVV10, which would make the slab a stronger magnet. Its energy includes rev-vdW-DF2's change with spin less the clean slab's, of -0.01 eV.", "C6H6* had the program's warning on its electronic state: unconfirmed state.", "cyclo[CCHCHCHCHCH]* has no spin in r²SCAN+rVV10, which would make the slab a stronger magnet. Its energy includes rev-vdW-DF2's change with spin less the clean slab's, of -0.02 eV.", "cyclo[CCHCHCHCHCH]* had the program's warning on its electronic state: unconfirmed state.", "H* has no spin in r²SCAN+rVV10, which would make the slab a stronger magnet. Its energy includes rev-vdW-DF2's change with spin less the clean slab's, of -0.03 eV.", "H* had the program's warning on its electronic state: changed order, unconfirmed state.", "The top has no spin in r²SCAN+rVV10, which would make the slab a stronger magnet. Its energy includes rev-vdW-DF2's change with spin less the clean slab's, of -0.04 eV.", "The top had the program's warning on its electronic state: unconfirmed state."]}, "run_times": ["a search for a fragment's poses with the learned potential PET-MAD (102 atoms): 804 s on 16 vCPUs (Intel Xeon).", "a search for a step's saddles with the learned potential PET-MAD (102 atoms): 790 s on 16 vCPUs (AMD EPYC).", "rev-vdW-DF2 search for a saddle and its ends in our DFT code, with the learned potential PET-MAD choosing the steps, 2 runs (102 atoms): 2,818 to 3,599 s each on 16 vCPUs (Intel Xeon).", "rev-vdW-DF2 relaxation of a slab in our DFT code (90 atoms): 360 s on 16 vCPUs (AMD EPYC).", "rev-vdW-DF2 single point on a slab in our DFT code, with a search for lower electronic states, 4 runs (90 to 102 atoms): 38 to 9,352 s each on 16 vCPUs (AMD EPYC, Intel Xeon).", "r²SCAN+rVV10 single point on a slab in our DFT code, with a search for lower electronic states, 2 runs (90 to 102 atoms): 334 to 431 s each on 16 vCPUs (Intel Xeon).", "optB88-vdW single point on a slab in our DFT code, with a search for lower electronic states (90 atoms): 889 s on 16 vCPUs (AMD EPYC).", "RPBE single point on a slab in our DFT code, with a search for lower electronic states (90 atoms): 1,175 s on 16 vCPUs (AMD EPYC).", "searches for saddles and their ends with a learned potential, and not DFT (102 atoms): 22 s on one shared H100.", "rev-vdW-DF2 single point on a slab in our DFT code, with a search for lower electronic states (102 atoms): 1,151 s on 32 vCPUs (AMD EPYC).", "optB88-vdW single point on a slab in our DFT code, with a search for lower electronic states (102 atoms): 509 s on 32 vCPUs (AMD EPYC).", "RPBE single point on a slab in our DFT code, with a search for lower electronic states (102 atoms): 556 s on 32 vCPUs (AMD EPYC).", "rev-vdW-DF2 force constants of an adsorbate by finite differences in our DFT code, 2 runs (102 atoms): 2,296 to 2,479 s each on 16 vCPUs (Intel Xeon)."]}